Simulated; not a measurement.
{"formula": "FeSO4·H2O", "space_group": "C2/c", "property": "electronic permittivity and Born charges", "method": {"name": "HSE06 perturbation theory, with the ions held, on the structure from r²SCAN+U (U = 2.5 eV on Fe), in its magnetic order", "program": "dft", "known_error": "In our tests of HSE06 on 15 magnetic insulators, beside four in which it gave no value or didn't finish, the electronic permittivity was typically 6% from the measured one, and no crystal's mean error was much over 10%, except in two compounds of Eu, whose values were 20 and 51% too high, but no tested crystal was molecular or hydrogen-bonded."}, "notes": ["The indices and the reflectance, at normal incidence, hold well below the gap and above the vibrations, and the polarisability is by Clausius and Mossotti's relation. A single permittivity is a mean over directions, and the single index and the reflectance follow from the mean electronic permittivity. The principal indices are listed lowest first, and the birefringence is their spread.", "Tensors have x along a and y in the plane of a and b, and a Born tensor is that of the atom at its site's listed position, with a row for each direction of the field. An element's sites are numbered in the structure's order.", "The structure's stability wasn't tested in HSE06.", "The remaining notes are on the crystal's structure and ground state.", "In our tests on oxides, the gap in r²SCAN with a U missed measured ones by 0.5 eV on average, and was about as often too wide as too narrow.", "r²SCAN+U can choose the wrong magnetic order, or give one to a crystal that really has none."], "structure": {"cell": {"a": 6.983, "b": 7.675, "c": 7.635, "beta": 116.04}, "sites": [["Fe", "4c", 0.25, 0.25, 0], ["H", "8f", 0.0859, 0.033, 0.7073], ["S", "4e", 0, 0.4097, 0.25], ["O", "4e", 0, 0.8923, 0.25], ["O", "8f", 0.0158, 0.3014, 0.0986], ["O", "8f", 0.1925, 0.4759, 0.8383]], "relaxed_in": "r²SCAN+U (U = 2.5 eV on Fe)", "starting_structure": "a measured one from the Crystallography Open Database"}, "values": {"electronic_permittivity": 2.62, "refractive_index": 1.62, "principal_refractive_indices": [1.585, 1.612, 1.662], "birefringence": 0.077, "reflectance_below_the_gap": 0.056, "electronic_polarisability_Å3_per_formula_unit": 7.71, "electronic_permittivity_tensor": [[2.72, 0, -0.09], [0, 2.6, 0], [-0.09, 0, 2.56]], "born_charges_e": [{"site": "Fe", "mean": 2.41, "tensor": [[2.25, -0.32, 0.06], [-0.28, 2.57, -0.28], [-0.32, -0.26, 2.41]]}, {"site": "H", "mean": 0.64, "tensor": [[1.09, -0.26, -0.14], [-0.2, 0.44, 0.08], [-0.08, 0.02, 0.4]]}, {"site": "S", "mean": 3.76, "tensor": [[3.82, 0, -0.51], [0, 3.73, 0], [0.23, 0, 3.73]]}, {"site": "O1", "mean": -1.16, "tensor": [[-1.42, 0, -0.1], [0, -0.88, 0], [-0.19, 0, -1.18]]}, {"site": "O2", "mean": -1.51, "tensor": [[-1.58, 0.48, 0.72], [0.46, -1.39, -0.53], [0.56, -0.48, -1.55]]}, {"site": "O3", "mean": -1.65, "tensor": [[-1.84, 0.53, -0.3], [0.43, -1.77, 0.61], [-0.34, 0.62, -1.33]]}]}, "measured": ["Measured: refractive index 1.623 (szomolnokite, at 589 nm).", "Measured: refractive index 1.624 (szomolnokite, at 589 nm, single tabulated value)."], "ground_state": {"method": "r²SCAN+U", "program": "dft", "energy_above_hull_meV_per_atom": 0, "magnetic_order": "antiferromagnetic"}, "run_times": {"this_property": ["HSE06 single point (36 atoms, 8 k-points, spin-polarised): 5.1 min on 16 vCPUs (AMD EPYC).", "HSE06 DFPT permittivity and Born charges with their ground state (36 atoms, 8 k-points, further k-points of its own for the field's response, spin-polarised): 3.0 min on 32 vCPUs (AMD EPYC).", "Together these used 2.9 vCPU-hours."]}}